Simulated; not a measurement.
{"formula": "ZrPd15Sn4", "space_group": "P4/mmm", "property": "orbital make-up of the electronic states", "method": {"name": "r²SCAN, with Löwdin's projections of the states", "program": "our DFT code", "known_error": "In our tests on 61 crystals, our DFT code and VASP agreed within 0.05 eV on a centre and 1 point on a share nine times in ten, but another choice of orbitals often changes a share by 10 to 60% of itself, and typically moves a centre by 0.1 eV, or by 0.3 for an early metal's d and 0.7 for a metal's p."}, "notes": ["Our DFT code projects the states on free atoms' orbitals, made orthogonal by Löwdin's method, and our own script averages over energy, so counts and shares are approximate.", "A shell's centre is the mean energy of the middle 80% of its filled states, over all its element's atoms, and its marks are the means around their 10% and 90% points. Its count includes its share of the bonds, so a formally empty shell has one too.", "Energies are from the Fermi level, and states are counted down to −12 eV, or −17 for Zr 4d, Sn 5s and Sn 5p. A shell may have gaps between its marks, so its centre is a mean and needn't be a level. Weight in a distant band can pull a mark far out, and the centre too.", "Densities of states are of both spins, and are converged to about 5%, except beside narrow peaks and in dips. Those at the Fermi level are averaged over about 0.1 eV, so beside a steep edge they take in its tail.", "The rest of the states lies in shells that aren't named, such as most elements' outer s, or in no orbital, as between the atoms. Most metals' empty p shells aren't projected on, so their neighbours' counts and shares take in part of that weight.", "These states are calculated without spin–orbit coupling, which would split Sn 5p."], "values": {"filled_shells": {"Zr 4d": {"electrons_per_atom": 2.7, "centre_eV": -3.24, "lower_mark_eV": -5.2, "upper_mark_eV": -1.0}, "Pd 4d": {"electrons_per_atom": 9.3, "centre_eV": -2.99, "lower_mark_eV": -4.9, "upper_mark_eV": -1.2}, "Sn 5s": {"electrons_per_atom": 1.4, "centre_eV": -7.72, "lower_mark_eV": -9.7, "upper_mark_eV": -1.2}, "Sn 5p": {"electrons_per_atom": 2.4, "centre_eV": -4.41, "lower_mark_eV": -6.0, "upper_mark_eV": -1.5}}, "states_at_the_fermi_level_per_eV_per_atom": 0.2, "mean_states_per_eV_per_atom_in_ranges_from_the_fermi_level": {"−1.5 to 0 eV": 0.81, "−0.3 to 0 eV": 0.16, "0 to 0.3 eV": 0.18, "0 to 1.5 eV": 0.38}, "shares_at_the_fermi_level_percent": {"Pd 4d": 39, "Sn 5p": 25, "Zr 4d": 8, "Sn 5s": 4, "the rest": 23}, "states_at_the_fermi_level_per_eV_per_atom_of_its_element": {"Zr 4d": 0.32, "Pd 4d": 0.1, "Sn 5s": 0.039, "Sn 5p": 0.25}}, "structure": {"cell": {"a": 4.003, "c": 19.994}, "sites": [["Zr", "1a", 0, 0, 0], ["Pd", "1c", 0.5, 0.5, 0], ["Pd", "2e", 0, 0.5, 0.5], ["Pd", "2h", 0.5, 0.5, 0.1992], ["Pd", "2h", 0.5, 0.5, 0.3995], ["Pd", "4i", 0, 0.5, 0.0987], ["Pd", "4i", 0, 0.5, 0.2997], ["Sn", "2g", 0, 0, 0.2014], ["Sn", "2g", 0, 0, 0.4006]], "relaxed_in": "r²SCAN", "starting_structure": "a calculated one from the Alexandria database"}, "ground_state": {"method": "r²SCAN", "program": "our DFT code", "energy_above_hull_meV_per_atom": 0, "magnetic_order": "none"}, "notes_on_the_results": {"notes": ["Within 1.5 eV of the Fermi level the density of states, per eV and atom and averaged over about 0.1 eV, is highest (1.79) at the lower end of that range. Within 1.5 eV of the Fermi level it is lowest (0.15) at −0.20 eV."]}, "run_times": {"this_property": ["Our DFT code, r²SCAN single point with density of states (20 atoms, 243 k-points, 1,024-point k-mesh for the density of states): 1.8 min on 16 vCPUs (Intel Xeon)."]}}